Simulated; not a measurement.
{"formula": "MnNi6Rh2", "space_group": "C2/m", "property": "Bader charges", "method": {"name": "r²SCAN, with Bader's analysis of the density", "program": "our DFT code", "known_error": "In our tests on over 100 crystals, our DFT code's and VASP's mean charges of an element differed by 0.01 e in the median, and by about 0.3 e at most, in perchlorates, where our DFT code's match a calculation with all the electrons."}, "notes": ["Sites are numbered by element in the order of the structure's list, and are given only where an element's atoms differ by 0.05 e or more.", "A Bader charge is not an oxidation state: in a salt it's usually smaller, and in an alloy it also counts how the atoms share the space.", "Our own script averages the atoms' charges, and gives any maximum of the density on a bond between two like atoms of a non-metal or metalloid to those atoms.", "Electrons between the atoms, as in an electride, count as an atom's unless the density has a maximum there.", "The remaining notes are on the crystal's structure and ground state.", "r²SCAN can give a metal moments that are too large, or that the real one lacks, and can choose the wrong order."], "values": {"mean_charges_e": {"Mn": 0.77, "Ni": 0.02, "Rh": -0.43}, "charges_of_unlike_sites_e": {"Ni1": 0.05, "Ni2": 0.02, "Ni3": -0.02}, "mean_basin_volumes_Å3": {"Mn": 9.9, "Ni": 10.9, "Rh": 15.0}}, "structure": {"cell": {"a": 10.888, "b": 3.563, "c": 5.729, "beta": 108.51}, "sites": [["Mn", "2a", 0, 0, 0], ["Ni", "4i", 0.1162, 0, 0.6728], ["Ni", "4i", 0.2244, 0, 0.3308], ["Ni", "4i", 0.3285, 0, 0.0022], ["Rh", "4i", 0.4403, 0, 0.6629]], "relaxed_in": "r²SCAN", "starting_structure": "a calculated one from the Alexandria database"}, "ground_state": {"method": "r²SCAN", "program": "our DFT code", "energy_above_hull_meV_per_atom": 40, "magnetic_order": "ferromagnetic"}, "run_times": {"this_property": ["Our DFT code, r²SCAN single point with Bader charges (9 atoms, 972 k-points, spin-polarised): 84 s on 16 vCPUs (AMD EPYC)."]}}